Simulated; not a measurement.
{"formula": "NbAs", "space_group": "I4_1md", "property": "dilute substitutional solute", "of": {"solute": "Si"}, "method": {"name": "r²SCAN supercell, relaxed in a fixed cell and corrected for its strain", "program": "our DFT code", "known_error": "In pure non-magnetic metals, plain r²SCAN missed 22 measured heats of solution by 0.13 eV on average and up to 0.5, 32 changes of volume by 0.6 Å³ and up to 3.8, with transition metals' the worst, and 18 bindings with a vacancy by 0.07 eV and up to 0.2, and all three heats at saturation were 0.3 to 0.7 eV too high; no compound was checked."}, "notes": ["One atom of Si took the place of one of As or Nb in a supercell of 48 atoms that repeats every 9.8 Å, and the atoms were relaxed in the fixed cell. Each of two unlike sites was calculated.", "No site between the atoms was calculated. Each relaxation kept its starting symmetry, so a lower form with less would have been missed. Zero-point motion and the entropy of vibrations are left out."], "caution": "Some of these results are doubtful; see the notes after them.", "structure": {"cell": {"a": 3.458, "c": 11.763}, "sites": [["Nb", "4a", 0, 0, 0], ["As", "4a", 0, 0, 0.4178]], "relaxed_in": "r²SCAN", "starting_structure": "a measured one from the Crystallography Open Database"}, "values": {"replaces": "As", "heat_of_solution_from_its_element_eV": -0.25, "chemical_potential_of_the_replaced_atom_for_that_heat_from_its_element_eV": -1.25, "heat_of_solution_at_saturation_eV": 0.74, "change_of_volume_Å3_per_solute_atom": -1.0}, "ground_state": {"method": "r²SCAN", "program": "our DFT code", "energy_above_hull_meV_per_atom": 0, "magnetic_order": "none"}, "notes_on_the_results": {"notes": ["Its heat of solution on As is −0.25 eV, counted from Si (space group Fd-3m), so dissolving it gives off heat. That is for the growth of the host that favours the solute most, with a chemical potential, counted from the element at 0 K, of −1.25 eV for As, in equilibrium with solid Nb₂As (structure by analogy). It would be 2.70 eV on Nb, in the growth that favours each. So those differences aren't site preferences. In a growth in which the host is poorest in As, the Si prefers the site of As to that of Nb by 3.96 eV. In a growth in which the host is poorest in Nb, the Si prefers the site of As to that of Nb by 1.93 eV. At saturation the heat on As is 0.74 eV, with chemical potentials, counted from the elements at 0 K, of −0.35 eV for Si and −0.61 eV for As, in equilibrium with solid NbSiAs from the Materials Project and solid Nb₅Si₃ from the Materials Project. The higher that is, the less dissolves.", "Relaxing moves the nearest atoms: 6 Nb by 0.02 Å inwards on average. By the cell's stress and the host's bulk modulus, each atom of Si would shrink the crystal by 1.0 Å³, or 5% of a mean atom's volume. No moment was put on the solute.", "Only the neutral solute was calculated. The host's bands only touch or overlap slightly, so the real crystal may have a gap, and a charged solute may then cost less.", "The remaining notes are on the crystal's structure and ground state.", "Only estimates put some other structures of this formula higher, so one may still be lower. They rest partly on a stored DFT result in ABINIT's r²SCAN, shifted by a fit to the scale of our DFT code's r²SCAN, and partly on a structure that a learned potential relaxed, and DFT didn't.", "The ground state's bands, in r²SCAN, touch or overlap only slightly, and that functional can close a real gap."]}, "run_times": {"this_property": ["Choice of a supercell: 3 s on 16 vCPUs (AMD EPYC).", "Our DFT code, r²SCAN single point, 7 runs: from 20 s (4 atoms, 2,304 k-points) to 2.3 min (48 atoms, 192 k-points) on 16 vCPUs (AMD EPYC), summing to 8.0 min.", "Our DFT code, r²SCAN relaxation in a fixed cell, 4 runs (48 atoms, 3×3×3 k-mesh): from 32 s (4 steps) to 73 s (7 steps) on 16 vCPUs, summing to 3.3 min.", "Together these used 3.0 vCPU-hours.", "Its runs, timed or not, include those on the perfect crystal, but not any shared ones behind its elements' energies and its competing phases."]}}